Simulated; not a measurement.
{"formula": "CsRbAuAs", "space_group": "Ama2", "property": "relaxed structure and formation energy", "method": {"name": "r²SCAN+rVV10", "program": "dft"}, "notes": ["A learned potential took the relaxation's first steps, and DFT finished it. No distortion of lower symmetry was looked for, except any that an order of spins or orbitals brings, so the crystal may be unstable against one.", "The values with spin–orbit coupling rest on a further run, with no atom moved. All the others leave it out.", "The hull is built from a list of measured and predicted phases of these elements, in the same method. Most of those were relaxed by a learned potential and then loosely by DFT, which in a few left the potential's cell as it was.", "In our tests the cohesive energies of 22 transition metals missed by 0.4 eV per atom on average, and a compound carries its elements' errors in proportion.", "The formation energy is relative to bcc Cs, bcc Rb, fcc Au and grey As.", "The gap in r²SCAN+rVV10 is typically 20 to 30% too narrow, by our tests."], "values": {"formation_energy_eV_per_atom": -0.596, "energy_above_hull_meV_per_atom": 7, "cohesive_energy_eV_per_atom": 2.72, "band_gap_eV": 1.26, "gap_is_direct": true, "least_direct_gap_eV": 1.26, "density_g_per_cm3": 6.03, "volume_Å3_per_atom": 33.77, "magnetic_order": "none", "formation_energy_with_spin_orbit_eV_per_atom": -0.592, "band_gap_with_spin_orbit_eV": 1.19, "least_direct_gap_with_spin_orbit_eV": 1.19, "dimensions_of_bonding": 3, "is_polar": true, "nearest_neighbours_Å": {"Au–As": 2.5, "Rb–As": 3.55, "Cs–As": 3.62}, "neighbours": {"Cs": "4 As (1 at 3.62, 1 at 3.65 and 2 at 3.80 Å), 1 Rb at 3.64 Å and 2 Au at 3.66 Å [CsAs₄, with angles of 87, 115, 118 and 130°]", "Rb": "4 As (1 at 3.55, 1 at 3.70 and 2 at 3.83 Å), 2 Au at 3.60 Å and 1 Cs at 3.64 Å [RbAs₄, with angles of 86, 116, 117 and 131°]", "Au": "2 As at 2.50 Å (176° apart)", "As": "2 Au at 2.50 Å (81° apart), 4 Rb (1 at 3.55, 1 at 3.70 and 2 at 3.83 Å) and 4 Cs (1 at 3.62, 1 at 3.65 and 2 at 3.80 Å)"}, "shortest_distances_of_other_pairs_Å": {"Au–Au": 3.26}, "lowest_mixture_of_other_formulas": [{"formula": "Cs2AuAs", "space_group": "Cmcm", "share_of_atoms": 0.5, "formation_energy_eV_per_atom": -0.623, "structure_is_by_analogy": true}, {"formula": "Rb2AuAs", "space_group": "Cmcm", "share_of_atoms": 0.5, "formation_energy_eV_per_atom": -0.584, "structure_is_by_analogy": true}], "energy_above_that_mixture_meV_per_atom": 7}, "structure": {"cell": {"a": 6.514, "b": 7.768, "c": 10.679}, "sites": [["Cs", "4b", 0.25, 0.1531, 0], ["Rb", "4b", 0.25, 0.1553, 0.3408], ["Au", "4a", 0, 0, 0.6754], ["As", "4b", 0.25, 0.2436, 0.6671]], "relaxed_in": "r²SCAN+rVV10", "before_relaxation": {"source": "a calculated one from the Open Quantum Materials Database", "space_group": "Ama2", "cell": {"a": 6.665, "b": 7.854, "c": 10.726}, "sites": [["Cs", "4b", 0.25, 0.1514, 0], ["Rb", "4b", 0.25, 0.1523, 0.3436], ["Au", "4a", 0, 0, 0.6744], ["As", "4b", 0.25, 0.2423, 0.6674]]}}, "notes_on_the_results": {"notes": ["Another structure of this formula, one from OQMD in space group P2_1/m, lies 5 meV per atom below the crystal. That structure has a formation energy of −0.602 eV per atom and 33.8 Å³ per atom, and is listed with 8 atoms in its primitive cell. On its own mesh of k-points, that structure's gap is 1.1 eV in r²SCAN+rVV10.", "No moments survive from a start with parallel spins.", "The band gap is direct, at Γ. The conduction bands are as low at the zone-boundary point k = (0, 0.5, 0.5), to within 0.01 eV. Here k is in the reciprocal axes of the conventional cell."], "on_the_method": {"known_error": "On compounds with a large volume per atom in our tests, it missed measured formation enthalpies by 0.06 eV per atom and volumes by 1.7% on average. Its competing phases and elements may have used any of our builds. Put on one zero, their energies agreed within 0.13 meV per atom in nine of ten, but about one magnetic run in fifty ended in another state."}}, "run_times": {"relaxation_and_ground_state": ["The learned potential PET-MAD, first guess at the structure, which DFT may not use (8 atoms): 13 s on 4 vCPUs (AMD EPYC).", "r²SCAN+rVV10 single point, 3 runs (8 atoms): from 12 s (3×3×3 k-mesh) to 28 s (36 k-points, spin-polarised) on 4 vCPUs (Intel Xeon), summing to 64 s.", "r²SCAN+rVV10 relaxation (8 atoms, 36 k-points, 7 steps): 31 s on 4 vCPUs (Intel Xeon).", "r²SCAN+rVV10 single point with band energies, 2 runs (8 atoms, 36 k-points): 23 s (bands at 19 k-points) and 36 s (bands at 53 k-points) on 4 vCPUs (Intel Xeon).", "r²SCAN+rVV10+SOC single point with band energies (8 atoms, 3×3×3 k-mesh, bands at 10 k-points): 6 s on 16 vCPUs (AMD EPYC).", "Together these used 13 vCPU-minutes."]}}